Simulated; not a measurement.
{"formula": "SrGe(AsO4)2", "space_group": "C2/m", "property": "effective masses", "method": {"name": "r²SCAN without spin–orbit coupling or phonons, as the bare bands' conductivity masses, averaged over each edge's carriers at 300 K", "program": "The DFT code and BoltzTraP2 26.3.1", "known_error": "In our tests against HSE06 with spin–orbit coupling, r²SCAN's mean masses were 8% off for the electrons of 12 semiconductors and 13% off for the holes of nine, which were mostly too light."}, "notes": ["A carrier's mass is the harmonic mean over directions.", "The distance to the next band is the least at one k-point, among the states within 0.1 eV of the edge.", "Coordinates of k are in the reciprocal axes of the conventional cell.", "The remaining notes are on the crystal's structure and ground state.", "The gap in r²SCAN is typically 20 to 30% too narrow, by our tests."], "values": {"electron_mass_mₑ": 0.47, "electron_masses_by_direction_mₑ": {"along b": 0.36, "at 10° from the normal to the bc plane": 0.52, "at 10° from c": 0.57}, "electron_density_of_states_mass_mₑ": 0.46, "effective_density_of_conduction_states_at_300_K_per_cm3": 8e+18, "conduction_bottom_at": "Γ", "distance_to_the_next_conduction_band_eV": 2.11, "hole_mass_mₑ": 2.2, "hole_masses_by_direction_mₑ": {"along b": 1.2, "at 15° from [10−1]": 1.9, "at 10° from [101]": 25}, "hole_density_of_states_mass_mₑ": 3.6, "effective_density_of_valence_states_at_300_K_per_cm3": 1.7e+20, "valence_top_at": "zone-boundary point k = (1, 0, 0)", "distance_to_the_next_valence_band_eV": 0.1}, "structure": {"cell": {"a": 7.983, "b": 5.335, "c": 7.415, "beta": 93.96}, "sites": [["Sr", "2a", 0, 0, 0], ["Ge", "2c", 0, 0, 0.5], ["As", "4i", 0.3691, 0, 0.7053], ["O", "4i", 0.2308, 0, 0.5237], ["O", "4i", 0.3062, 0, 0.913], ["O", "8j", 0.006, 0.2411, 0.3112]], "relaxed_in": "r²SCAN", "starting_structure": "a calculated one, made by putting other elements into a structure from the Materials Project or the Crystallography Open Database and relaxing it with the learned potential PET-OMat"}, "ground_state": {"method": "r²SCAN", "program": "dft", "energy_above_hull_meV_per_atom": 28, "magnetic_order": "none"}, "run_times": {"this_property": ["r²SCAN single point with band energies, 5 runs (12 atoms, 63 k-points): from 7 s (bands at 105 k-points) to 14 s (bands at 320 k-points) on 16 vCPUs (AMD EPYC), summing to 53 s.", "BoltzTraP2, band interpolation and Boltzmann transport (12 atoms, 4 bands, 616 irreducible k-points): 8 s on 4 vCPUs (AMD EPYC).", "Together these used 15 vCPU-minutes."]}}